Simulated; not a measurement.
{"property": "adsorption energy", "adsorbate": "MgCp2", "adsorbate_name": "bis(cyclopentadienyl)magnesium", "adsorbate_formula": "C10H10Mg", "surface": "bare Cu(111)", "series": ["Adsorption of the compounds MCp2 on bare Cu(111), changing the central atom M", "Adsorption of MgCp2 on the close-packed faces of bare metals, changing the metal", "Adsorption of MgCp2 on the metals, nitrides and oxides that meet in selective deposition, changing the surface"], "definition": "The energy of the slab with one adsorbate, less those of the relaxed clean slab and the free adsorbate, so that a negative one means binding. It has no zero-point, thermal or spin–orbit term.", "method": "Plane-wave PAW DFT, with a dipole correction and Gaussian smearing of 0.2 eV, extrapolated to none. r²SCAN+rVV10 relaxed the slabs at a cutoff of 570 eV with a shifted 2×2 mesh, and their energies are single points with a shifted 4×4 mesh. rev-vdW-DF2 and vdW-DF2 each relaxed the lowest structure and its references again, with no search of its own (so a looser form may be lower in it) and with the slab scaled to its own lattice, at 510 eV (570 for vdW-DF2). The free adsorbate is in a box, at Γ with 0.01 eV of smearing, relaxed from a conformer that the learned potential OrbMol chose. The DFT code's cutoffs are the middle of a smooth edge, and its single points have its search for lower electronic states. The slab's runs have no spin.", "slab": "The slab was cut from the bulk crystal, with 4 atomic layers. The lowest 2 are held at the bulk's places. Its cell has 64 Cu, and one adsorbate on one side, which is 1.14 per nm².", "search": "The learned potential PET-MAD with D3 and another learned potential proposed poses from 240 starts and 48 further moves. DFT took a few steps in 14 trials, and went on to relax 4. The search was for the whole molecule, and didn't look for its reactions, whose products may lie much lower. A further search with PET-MAD, from 80 more starts, let the molecule's ligands slip on its metal, and DFT's trials include its best whole poses. Starts were put in contact, so a barrier may lie between the gas and a structure here.", "known_errors": "Against 16 measured energies of NH₃ and small organic molecules on Cu, Ag, Au and Pt, r²SCAN+rVV10 failed our check. It missed them by 0.22 eV on average (31% of their mean), always binding too strongly, and changes between like cases by 0.22 eV (42%). The other methods' errors in the energies were 11% in rev-vdW-DF2, 34% in vdW-DF2 and 55% in RPBE (4 cases). None of those adsorbates had Mg. Against the RPA on its own structures, on Cu, Ru, Mo and TiN, r²SCAN+rVV10 bound molecules more strongly by 0.42 eV on average (44%, in 38 cases), and atoms and radicals by 0.45 eV (12%, in 17). rev-vdW-DF2 did so by 21% and 13%. In 70 random cases, two searches that were at least as thorough as this one differed by over 0.05 eV in five (by up to 1.2 eV, or about 50%), and in a sixth only one of them found a minimum with the molecule whole. So a lower structure is missed in a few per cent or more. In 25 cases, 1.3 to 2 times the area moved the energy by 0.02 eV on average (1%), and 0.19 at most. On ten metallic faces two more held layers moved CO's and O's energies by 0.06 eV on average (2%), and by 0.13 at most.", "notes": ["A ligand has slipped or loosened, so that 4 of the molecule's 10 Mg–C bonds are still near a normal length."], "doubts": ["Some of these results are doubtful; see the notes after them."], "adsorption_energy_eV": {"r²SCAN+rVV10": -0.98, "rev-vdW-DF2": -0.74, "vdW-DF2": -0.26}, "agreement": "The 3 functionals agree on the sign. They span 0.72 eV, or 73% of r²SCAN+rVV10's value.", "lower_product_from_another_start": {"about": "So in r²SCAN+rVV10 the whole adsorbate is at best metastable. The barrier to this wasn't calculated and may be high, and other products may lie lower.", "binding": "It is split into C5H5Mg (bonded to the surface's Cu) and C5H5 (bonded to the surface's Cu). Within the adsorbate 5 Mg–C bonds opened.", "energy_from_the_same_zero_eV": {"r²SCAN+rVV10": -1.83, "rev-vdW-DF2": -1.48, "vdW-DF2": -0.64}}, "in_r²SCAN+rVV10": {"geometry": {"about": "A bond here is a distance within 0.4 Å of the sum of two covalent radii, or 0.3 Å with H.", "binding": "Its Mg is bonded to 4 Cu of the surface; 2 of its C are each bonded to 1 Cu of the surface. Within the adsorbate 6 Mg–C bonds opened.", "bonds_to_the_surface": {"adsorbate Mg (which had bonds to 10 C) to surface Cu": {"ang": [2.59, 2.6, 3.01, 3.13], "bond_index_ICOBI": [0.16, 0.15, 0.07, 0.06]}, "adsorbate C (which had bonds to 2 C, 1 H and 1 Mg) to surface Cu": {"ang": [2.27, 2.28], "bond_index_ICOBI": [0.15, 0.15]}}, "height_of_its_lowest_Mg_over_the_outermost_Cu_ang": 2.2, "its_most_changed_bonds_free_and_adsorbed_ang": {"Mg–C": [[2.322, 3.588], [2.322, 3.478], [2.322, 3.257], [2.322, 3.161]], "C–C": [[1.418, 1.399], [1.418, 1.436], [1.418, 1.4], [1.418, 1.402]]}, "largest_move_in_the_slab_but_for_H_ang": {"Cu": 0.16}, "shortest_distance_to_its_periodic_images_ang": 2.26}, "parts_of_the_energy_eV": {"straining_the_slab": 0.16, "straining_the_adsorbate": 2.84, "between_its_periodic_images_without_the_slab": -0.04, "joining_the_two_in_those_shapes": -3.94}, "rVV10's_term_within_the_whole_eV": -0.84, "bader_charges_e": {"net_on_the_adsorbate's_atoms": 0.35, "at_its_closest_bonds_before_and_after": {"adsorbate C (which had bonds to 2 C, 1 H and 1 Mg)": [-0.2, -0.16], "adsorbate Mg (which had bonds to 10 C)": [1.71, 1.61], "surface Cu": [-0.03, -0.28]}}, "dipole_of_the_free_adsorbate_debye": 0.0, "work_function_clean_and_covered_eV": [4.93, 4.16], "d_band_centre_of_the_clean_site_from_the_fermi_level_eV": {"Cu": -2.6}, "other_relaxed_structures": [{"binding": "Its C is near enough to the surface's Cu for a long or partial bond.", "closest_bonds": ["adsorbate C (which had bonds to 2 C, 1 H and 1 Mg) to surface Cu, 2.65 Å"], "energy_from_the_same_zero_eV": -0.87}], "structure": {"about": "In Å, from the slab's nearest atom, with z along the outward normal.", "cell_ang": [[10.07, 0.0, 0.0], [-5.035, 8.721, 0.0], [0.0, 0.0, 27.0]], "adsorbate": ["Mg 0.70 -3.32 2.05", "C 0.02 -5.19 3.43", "C 1.42 -4.89 3.61", "C 2.16 -5.84 2.89", "C 1.25 -6.74 2.28", "C -0.07 -6.33 2.62", "H -0.81 -4.71 3.92", "H 1.83 -4.16 4.29", "H 3.24 -5.91 2.87", "H 1.51 -7.75 1.96", "H -0.98 -6.86 2.38", "C 1.43 -1.34 3.31", "C 1.47 -0.19 2.52", "C 0.13 0.22 2.25", "C -0.74 -0.70 2.90", "C 0.05 -1.65 3.56", "H 2.29 -1.82 3.75", "H 2.36 0.37 2.26", "H -0.16 1.23 1.97", "H -1.82 -0.64 2.93", "H -0.32 -2.39 4.26"], "nearest_atoms_of_the_slab": ["Cu 0.00 0.00 0.00", "Cu 1.26 -6.52 0.01", "Cu 2.52 0.00 -0.14", "Cu -1.27 -6.53 -0.15", "Cu 2.52 -8.73 -0.20", "Cu -0.02 -4.33 -0.22", "Cu 1.28 -2.19 -0.22", "Cu -1.25 2.22 -0.20", "Cu 1.27 2.23 -0.19", "Cu -0.01 -8.73 -0.19", "Cu 2.50 -4.33 -0.13", "Cu -1.25 -2.19 -0.12", "Cu 3.78 -2.17 -0.15", "Cu 1.26 -10.89 -0.15", "Cu 0.00 4.38 -0.15", "Cu -2.52 -4.34 -0.15"]}}, "as_the_other_functionals_relaxed_it": {"rev-vdW-DF2": {"lattice_longer_by_percent": 1.3, "bond_from_its_Mg_to_Cu_ang": 2.61}, "vdW-DF2": {"lattice_longer_by_percent": 5.4, "binding": "Its Mg is bonded to 2 Cu of the surface. Within the adsorbate 6 Mg–C bonds opened.", "bond_from_its_Mg_to_Cu_ang": 2.71}}, "orbital_levels_from_the_vacuum_eV": {"about": "An empty level within 1.2 eV of the vacuum is left out.", "r²SCAN+rVV10": {"free_adsorbate": {"highest_filled": -5.53}}}, "notes_on_the_results": {"doubts": ["It counts as whole, but has 6 Mg–C bonds stretched by over 18%, and so has gone part of the way to a reaction."]}, "runs_below": "They are those on the slab with its adsorbate, and any that ran out of memory. The references' had like inputs, and are left out with their warnings. The first steps were stopped after six on purpose, which the DFT code can call a failure.", "run_times": ["relaxations with a learned potential, and not DFT (85 atoms): 18 s on one shared H100.", "search for poses with the learned potential PET-MAD-S 1.6.0 and D3, 2 runs (85 atoms): 1,010 to 1,770 s each on 16 vCPUs (AMD EPYC, Intel Xeon).", "r²SCAN+rVV10 first steps from several poses in the DFT code, 4 runs (85 atoms): 469 to 1,254 s each on 8 vCPUs (AMD EPYC, Intel Xeon).", "r²SCAN+rVV10 relaxation, 4 runs (85 atoms): 97 to 868 s each on 8 vCPUs (AMD EPYC).", "r²SCAN+rVV10 single point, 3 runs (85 atoms): 240 to 761 s each on 16 vCPUs (AMD EPYC).", "rev-vdW-DF2 relaxation, 2 runs (85 atoms): 217 to 839 s each on 8 vCPUs (AMD EPYC).", "rev-vdW-DF2 single point, 2 runs (85 atoms): 80 to 85 s each on 16 vCPUs (AMD EPYC).", "vdW-DF2 relaxation, 2 runs (85 atoms): 655 to 793 s each on 8 vCPUs (AMD EPYC).", "vdW-DF2 single point, 2 runs (85 atoms): 103 to 261 s each on 16 vCPUs (AMD EPYC, Intel Xeon)."]}